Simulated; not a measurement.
{"formula": "Sc2Ir12Si7", "space_group": "P-6", "property": "Mössbauer parameters", "of": {"nucleus": "193Ir"}, "method": {"name": "r²SCAN", "program": "dft", "known_error": "These runs use's own PAW data, which differ from the ground state's."}, "notes": ["Spin–orbit coupling is left out, which can move the gradients at and beside Ir. In our tests it moved some heavy elements' by next to nothing, and Bi's in Bi₂Se₃ by over half.", "Where the asymmetry is near 1, the signs and Vzz's axis say little."], "caution": "Some of these results are doubtful; see the notes after them.", "structure": {"cell": {"a": 9.644, "c": 3.806}, "sites": [["Sc", "1a", 0, 0, 0], ["Sc", "1d", "1/3", "2/3", 0.5], ["Ir", "3j", 0.1123, 0.4017, 0], ["Ir", "3j", 0.3947, 0.212, 0], ["Ir", "3k", 0.0487, 0.778, 0.5], ["Ir", "3k", 0.5273, 0.0829, 0.5], ["Si", "1e", "2/3", "1/3", 0], ["Si", "3j", 0.0751, 0.6241, 0], ["Si", "3k", 0.2577, 0.0412, 0.5]], "relaxed_in": "r²SCAN", "starting_structure": "a calculated one from the Alexandria database"}, "values": {"sites": {"Ir1": {"isomer_shift_mm_per_s": -0.1, "quadrupole_splitting_mm_per_s": -2.3, "Vzz_1e21_V_per_m2": -14.6, "asymmetry": 0.37, "Vzz_axis": "at right angles to c (towards a neighbouring Si)"}, "Ir2": {"isomer_shift_mm_per_s": -0.15, "quadrupole_splitting_mm_per_s": -0.54, "Vzz_1e21_V_per_m2": -3.2, "asymmetry": 0.77, "Vzz_axis": "at right angles to c (towards a neighbouring Si)"}, "Ir3": {"isomer_shift_mm_per_s": -0.09, "quadrupole_splitting_mm_per_s": -1.94, "Vzz_1e21_V_per_m2": -12.5, "asymmetry": 0.2, "Vzz_axis": "at right angles to c (towards a neighbouring Si)"}, "Ir4": {"isomer_shift_mm_per_s": -1.12, "quadrupole_splitting_mm_per_s": -1.55, "Vzz_1e21_V_per_m2": -8.82, "asymmetry": 0.95, "Vzz_axis": "at right angles to c (towards a neighbouring Si)"}}, "mean_isomer_shift_mm_per_s": -0.37}, "ground_state": {"method": "r²SCAN", "program": "dft", "energy_above_hull_meV_per_atom": 0, "magnetic_order": "none"}, "notes_on_the_results": {"notes": ["The parameters are for atoms at rest. Velocities are for the γ ray of 73 keV. The splitting has the sign of eQVzz, for the ground level's tabulated quadrupole moment Q of +751 mb (Stone, IAEA, INDC(NDS)-0833, 2021). A site's number counts its element's sites in the structure's order.", "At Ir2, a coarser mesh of k-points changes the quadrupole splitting by 0.03 mm/s.", "By Löwdin's projections in the DFT code, Ir1's d orbitals hold 8.10 electrons, and dxy + dx²−y² − (dxz + dyz)/2 − dz² is +0.06, with z along the axis of Vzz; Ir3's d orbitals hold 8.09 electrons, and dxy + dx²−y² − (dxz + dyz)/2 − dz² is +0.06, with z along the axis of Vzz; Ir4's d orbitals hold 8.07 electrons, and dxy + dx²−y² − (dxz + dyz)/2 − dz² is +0.04, with z along the axis of Vzz. These counts move charge from anions to cations, so they compare only between sites with like neighbours, and to about 0.03 electron. A positive imbalance makes Vzz more positive, but uneven p orbitals, which aren't counted, often outweigh it.", "The isomer shift is against Ir metal, from the density at the nucleus by a straight line that is fitted to the measured shifts of 7 sites. So few sites make the known error itself unsure, and five of them are complex ions, which we calculated in salts of our own choice."]}, "run_times": {"this_property": ["r²SCAN single point with electric field gradients (21 atoms, 833 k-points): 2.2 min on 4 vCPUs (Intel Xeon).", "r²SCAN single point with electric field gradients on a coarser k-mesh as a check (21 atoms, 325 k-points): 2.6 min on 4 vCPUs (Intel Xeon).", "r²SCAN single point (21 atoms, 325 k-points): 30 s on 16 vCPUs (AMD EPYC).", "Together these used 27 vCPU-minutes."]}}